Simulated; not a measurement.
{"material": "amorphous Al₀.₇Pr₀.₃O₁.₅ on 4H-SiC", "family": "amorphous insulators on GaN and silicon carbide", "design": {"channel": "4H-SiC", "host": "Al", "guest": "Pr", "share": 0.3, "nitrogen": 0}, "what": "one cell of amorphous Al₀.₇Pr₀.₃O₁.₅", "formula": "Al31Pr13O66", "method": "Quenched from the melt with the learned potential PET-MAD, which also gave the vibrations, and relaxed with its cell in r²SCAN (our DFT code). The gap with vibrations is from one snapshot, so its difference from the gap at rest is noisy. A gap is at Γ. It passes over one filled level for every 20 anions, and up to as many empty ones that are spread over fewer than ten atoms. Our DFT code is version 0.2.0, and VASP is version 6.6.1, in our patched build r10. PET-MAD gives forces in two ways, as the gradient of its energy and by a quicker direct prediction, which needn't agree with it. This cell was quenched with the gradient, and the glasses in the method's own check against measurements with the direct forces. The optical permittivity is from r²SCAN in VASP.", "check_against_measurements": {"summary": "Barriers for holes were compared with 18 photoemission values from three groups, mostly of simple oxides on GaN. A change of insulator within one group's values was 0.63 eV off, against 1.03 eV for predicting no change, but among the metal oxides alone it was hardly better than predicting no change. Barriers for electrons failed the same check (1.6 eV off, no better than no change), and oxynitrides, the interface's own dipole and the other properties are unchecked.", "properties": {"barrier for holes": {"bar": "missed, with an error in a change of 0.63 eV, where 0.5 was allowed and predicting no change gives 1.03", "least_change_taken_as_resolved": "0.65 eV"}}, "failed": {"barrier for electrons": "an error in a change of 1.63 eV, against a bar of 0.50 and 1.60 for predicting no change"}}, "known_limit": "Against 12 measured cases on GaN and SiC, ten of this method's conduction edges were within about 0.8 eV, as often high as low. MgO's was about 3 eV too low, and that of an oxide of Al and Ti 1.5 eV too high. So a change in the barrier for electrons between insulators was no better than predicting none. Where our DFT code holds a lanthanide's 4f shell in the core, it uses pslibrary's PAW files with an added f projector. That projector was set by agreement with VASP, so a repeat in VASP isn't wholly independent.", "caveats": ["The learned potential treated Pr as La. DFT has Pr with its 4f shell in the core, so the edges leave out any 4f levels.", "By our own rule, a cell is partly crystallised if its cations' strongest Bragg peak is over half a perfect crystal's. Glassy ones have 0.15 to 0.4 of it, and some lie between.", "The hybrid's gaps of these glasses can miss those of real films by about 2 eV either way. Silica's is 9.9 eV against a measured 8.9 (Afanas'ev and Stesmans, 2000), and MgO's barriers on GaN are 2.3 eV for holes and 0.1 for electrons, against a measured 1.2 and 2.8 (Supardan and colleagues, 2019)."], "quench_ps": 14.1, "partly_crystallised": false, "density_g_cm3": 4.261, "optical_permittivity_zz": 3.146, "gap_ev": {"r2scan": 4.369, "hse06": 5.381, "dielectric_dependent_pbe0": 6.764, "dielectric_dependent_pbe0_with_vibrations": 6.51}, "cations": {"Al": {"anions_around": 4.258, "median_bond_angstrom": 1.775}, "Pr": {"anions_around": 7.077, "median_bond_angstrom": 2.488}}, "largest_force_left_ev_angstrom": 0.054, "structure_from_learned_potential": {"lattice_angstrom": [[11.371, 0.0, 0.0], [0.0, 11.371, 0.0], [0.0, 0.0, 11.371]], "sites_fractional": [["Pr", 0.713, 0.6767, 0.555], ["O", 0.1201, 0.817, 0.118], ["O", 0.6986, 0.5393, 0.3876], ["Al", 0.6233, 0.7059, 0.9329], ["Al", 0.8796, 0.3942, 0.5983], ["Pr", 0.2468, 0.8773, 0.8567], ["O", 0.9357, 0.5288, 0.54], ["Al", 0.1131, 0.6751, 0.05], ["Al", 0.7219, 0.8164, 0.1624], ["O", 0.3799, 0.9735, 0.9865], ["Al", 0.4366, 0.6318, 0.7756], ["O", 0.5267, 0.8234, 0.5139], ["Pr", 0.8581, 0.9541, 0.4288], ["Al", 0.0052, 0.0059, 0.7528], ["Al", 0.1173, 0.1814, 0.8775], ["Al", 0.62, 0.2576, 0.9727], ["O", 0.5379, 0.4232, 0.5358], ["Pr", 0.9437, 0.9094, 0.0367], ["Al", 0.7991, 0.8566, 0.7386], ["O", 0.5034, 0.3079, 0.8662], ["O", 0.7212, 0.3547, 0.8771], ["O", 0.8867, 0.942, 0.834], ["O", 0.7674, 0.5299, 0.1651], ["Al", 0.255, 0.6108, 0.3123], ["O", 0.1066, 0.4741, 0.9043], ["O", 0.036, 0.5591, 0.1258], ["Al", 0.6944, 0.5042, 0.8364], ["O", 0.9433, 0.1229, 0.3427], ["O", 0.3024, 0.633, 0.1668], ["O", 0.1395, 0.619, 0.7083], ["O", 0.7882, 0.9535, 0.1905], ["O", 0.1254, 0.6962, 0.3399], ["O", 0.3183, 0.0167, 0.7036], ["Pr", 0.328, 0.1611, 0.0913], ["Pr", 0.6565, 0.1117, 0.2299], ["Al", 0.3497, 0.0038, 0.3277], ["O", 0.6634, 0.0266, 0.4144], ["O", 0.7534, 0.5245, 0.697], ["O", 0.6238, 0.7354, 0.2488], ["O", 0.5218, 0.2446, 0.1023], ["Al", 0.2107, 0.3434, 0.2727], ["O", 0.2052, 0.4722, 0.3556], ["O", 0.365, 0.4254, 0.0293], ["O", 0.9796, 0.7007, 0.96], ["Pr", 0.4358, 0.8247, 0.132], ["Al", 0.8796, 0.3267, 0.8939], ["O", 0.5481, 0.0649, 0.6389], ["O", 0.8985, 0.3681, 0.2757], ["Pr", 0.5982, 0.275, 0.682], ["O", 0.2571, 0.2446, 0.8998], ["Al", 0.4979, 0.3428, 0.2232], ["O", 0.3991, 0.2583, 0.6258], ["O", 0.1099, 0.9072, 0.6872], ["Al", 0.1047, 0.086, 0.3507], ["O", 0.1558, 0.3312, 0.1306], ["O", 0.7287, 0.8957, 0.6051], ["Al", 0.2268, 0.967, 0.5841], ["O", 0.5087, 0.6547, 0.0357], ["O", 0.3591, 0.2997, 0.2686], ["O", 0.466, 0.0242, 0.2277], ["O", 0.1368, 0.0777, 0.5099], ["O", 0.4237, 0.6338, 0.6257], ["O", 0.9249, 0.0398, 0.6143], ["Al", 0.6419, 0.5828, 0.2482], ["O", 0.8537, 0.7378, 0.1418], ["O", 0.0615, 0.9301, 0.3429], ["O", 0.3591, 0.0343, 0.4782], ["O", 0.6389, 0.8377, 0.0303], ["O", 0.2294, 0.0731, 0.2551], ["Al", 0.154, 0.8344, 0.2705], ["Al", 0.3956, 0.7436, 0.5169], ["Al", 0.6017, 0.9562, 0.5363], ["Al", 0.3622, 0.3635, 0.8905], ["O", 0.0689, 0.1562, 0.7343], ["O", 0.7436, 0.2646, 0.0851], ["Al", 0.8736, 0.6087, 0.0532], ["Pr", 0.9352, 0.5811, 0.3309], ["O", 0.973, 0.2865, 0.5259], ["Al", 0.0632, 0.4078, 0.0369], ["O", 0.4238, 0.7751, 0.8301], ["Al", 0.0249, 0.1552, 0.5876], ["O", 0.6752, 0.7974, 0.8101], ["O", 0.9003, 0.4349, 0.0148], ["O", 0.3394, 0.4967, 0.7969], ["Al", 0.6538, 0.3978, 0.4382], ["Pr", 0.9466, 0.582, 0.7825], ["O", 0.7586, 0.607, 0.9383], ["Al", 0.4145, 0.55, 0.096], ["O", 0.0945, 0.0258, 0.9116], ["O", 0.3062, 0.857, 0.2935], ["Pr", 0.5449, 0.9647, 0.8462], ["O", 0.2623, 0.8205, 0.5434], ["O", 0.6152, 0.3078, 0.319], ["O", 0.5165, 0.4968, 0.2082], ["O", 0.8707, 0.7439, 0.4323], ["Al", 0.3996, 0.1078, 0.6083], ["O", 0.7502, 0.3325, 0.5383], ["O", 0.1206, 0.2496, 0.3525], ["O", 0.0048, 0.2572, 0.9536], ["Al", 0.8157, 0.3823, 0.1455], ["Al", 0.2057, 0.5656, 0.8373], ["Al", 0.969, 0.2707, 0.3696], ["O", 0.5657, 0.581, 0.8346], ["O", 0.3664, 0.6321, 0.4135], ["O", 0.9156, 0.3695, 0.7498], ["Pr", 0.0682, 0.7372, 0.5561], ["O", 0.8908, 0.7465, 0.6795], ["O", 0.6416, 0.1197, 0.9065], ["O", 0.2227, 0.6799, 0.9395], ["Pr", 0.3482, 0.4542, 0.5429]]}, "structure_after_r2scan": {"lattice_angstrom": [[11.384, -0.039, -0.108], [-0.039, 11.354, 0.087], [-0.108, 0.087, 11.231]], "sites_fractional": [["Pr", 0.7086, 0.6816, 0.5523], ["O", 0.117, 0.816, 0.1242], ["O", 0.7022, 0.5384, 0.3885], ["Al", 0.6201, 0.7086, 0.933], ["Al", 0.8884, 0.3928, 0.5943], ["Pr", 0.2427, 0.8769, 0.8615], ["O", 0.9414, 0.5304, 0.5374], ["Al", 0.113, 0.6737, 0.0553], ["Al", 0.7211, 0.8168, 0.1632], ["O", 0.3804, 0.971, 0.9888], ["Al", 0.4323, 0.6349, 0.7755], ["O", 0.5252, 0.8262, 0.5079], ["Pr", 0.8554, 0.955, 0.4267], ["Al", 0.0057, 0.0057, 0.7548], ["Al", 0.116, 0.1838, 0.8814], ["Al", 0.6188, 0.2616, 0.9653], ["O", 0.5424, 0.4147, 0.5304], ["Pr", 0.9434, 0.906, 0.0382], ["Al", 0.7964, 0.8596, 0.7378], ["O", 0.5056, 0.3266, 0.8622], ["O", 0.7224, 0.3588, 0.8711], ["O", 0.8868, 0.9425, 0.8351], ["O", 0.7643, 0.5273, 0.1645], ["Al", 0.2557, 0.6055, 0.3145], ["O", 0.1032, 0.4784, 0.9086], ["O", 0.0337, 0.5584, 0.1318], ["Al", 0.6889, 0.5086, 0.8331], ["O", 0.9497, 0.1198, 0.3414], ["O", 0.2978, 0.6319, 0.166], ["O", 0.1313, 0.6257, 0.7105], ["O", 0.7896, 0.9536, 0.1916], ["O", 0.1253, 0.6875, 0.3454], ["O", 0.3249, 0.0123, 0.7076], ["Pr", 0.3279, 0.156, 0.0901], ["Pr", 0.6542, 0.1109, 0.2234], ["Al", 0.3505, 0.0001, 0.3273], ["O", 0.6635, 0.0316, 0.4108], ["O", 0.7492, 0.5354, 0.6954], ["O", 0.6232, 0.7344, 0.2499], ["O", 0.5225, 0.2421, 0.0955], ["Al", 0.22, 0.3359, 0.274], ["O", 0.2242, 0.4617, 0.3611], ["O", 0.3648, 0.4256, 0.0311], ["O", 0.9782, 0.7014, 0.9623], ["Pr", 0.4367, 0.8223, 0.1365], ["Al", 0.8791, 0.3296, 0.8926], ["O", 0.5482, 0.0643, 0.6366], ["O", 0.9009, 0.3679, 0.2756], ["Pr", 0.6017, 0.268, 0.685], ["O", 0.2585, 0.2452, 0.9006], ["Al", 0.5003, 0.3391, 0.2185], ["O", 0.3971, 0.2575, 0.6284], ["O", 0.1113, 0.9079, 0.6921], ["Al", 0.1085, 0.0812, 0.3546], ["O", 0.1577, 0.3303, 0.1321], ["O", 0.7278, 0.8983, 0.5997], ["Al", 0.2291, 0.9629, 0.5877], ["O", 0.5073, 0.6554, 0.0385], ["O", 0.3653, 0.2858, 0.2645], ["O", 0.4658, 0.0215, 0.2267], ["O", 0.1427, 0.0781, 0.5157], ["O", 0.4287, 0.6345, 0.6239], ["O", 0.9278, 0.0382, 0.6114], ["Al", 0.6404, 0.5809, 0.2473], ["O", 0.85, 0.7359, 0.1428], ["O", 0.066, 0.9224, 0.3593], ["O", 0.3597, 0.0321, 0.4782], ["O", 0.6342, 0.8418, 0.0307], ["O", 0.2267, 0.0655, 0.2529], ["Al", 0.1544, 0.8303, 0.2786], ["Al", 0.3944, 0.7449, 0.5142], ["Al", 0.5998, 0.9593, 0.5315], ["Al", 0.3617, 0.3677, 0.89], ["O", 0.067, 0.1568, 0.737], ["O", 0.7442, 0.2615, 0.0798], ["Al", 0.8716, 0.6083, 0.0529], ["Pr", 0.9276, 0.5831, 0.3291], ["O", 0.9802, 0.2866, 0.5231], ["Al", 0.0614, 0.4078, 0.0408], ["O", 0.4186, 0.7772, 0.8286], ["Al", 0.0288, 0.1539, 0.5868], ["O", 0.6706, 0.8043, 0.809], ["O", 0.8983, 0.4365, 0.0148], ["O", 0.3327, 0.5021, 0.7964], ["Al", 0.6596, 0.3936, 0.4374], ["Pr", 0.9415, 0.5852, 0.7834], ["O", 0.7563, 0.6109, 0.9372], ["Al", 0.4114, 0.5509, 0.0973], ["O", 0.0954, 0.027, 0.9189], ["O", 0.3075, 0.8525, 0.2976], ["Pr", 0.5362, 0.9632, 0.8419], ["O", 0.2613, 0.8174, 0.5465], ["O", 0.6242, 0.3065, 0.3119], ["O", 0.5135, 0.4947, 0.2113], ["O", 0.8678, 0.7483, 0.4291], ["Al", 0.3988, 0.1084, 0.6079], ["O", 0.7553, 0.33, 0.5429], ["O", 0.1274, 0.2444, 0.3534], ["O", 0.0042, 0.2596, 0.9555], ["Al", 0.8135, 0.3801, 0.1452], ["Al", 0.2004, 0.5698, 0.8388], ["Al", 0.9769, 0.2685, 0.3653], ["O", 0.562, 0.5865, 0.836], ["O", 0.3711, 0.6331, 0.4108], ["O", 0.9183, 0.3745, 0.749], ["Pr", 0.0612, 0.7417, 0.555], ["O", 0.8866, 0.7511, 0.6784], ["O", 0.6334, 0.1318, 0.8838], ["O", 0.2193, 0.6833, 0.9423], ["Pr", 0.3548, 0.454, 0.5442]]}, "run_times": ["r²SCAN and HSE06 on the channel's crystal in our DFT code (8 atoms): 8 s on 16 vCPUs (Intel Xeon).", "melt and quench of the insulator on the channel with PET-MAD, 10 runs (280 atoms): 655 to 1,604 s each on 16 vCPUs (AMD EPYC, Intel Xeon).", "r²SCAN relaxation of the stack in our DFT code, 10 runs (376 atoms): 203 to 529 s each on 16 vCPUs (Intel Xeon).", "melt, quench and vibrations of the glass with PET-MAD, on its energy's gradient, 6 runs (110 atoms): 2,308 to 2,712 s each on 4 vCPUs (Intel Xeon).", "r²SCAN relaxation of the glass in our DFT code, 6 runs (110 atoms): 114 to 182 s each on 16 vCPUs (AMD EPYC).", "levels of the glass in our DFT code, once with HSE06 and twice with dielectric-dependent PBE0, 6 runs (110 atoms): 161 to 488 s each on 16 vCPUs (AMD EPYC)."]}